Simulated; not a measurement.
{"formula": "Ba4Pu3MoO12", "space_group": "P-1", "property": "magnetic ground state among collinear orders", "method": {"name": "r²SCAN+U (U = 1 eV on Pu and 2.7 eV on Mo)", "program": "dft", "known_error": "Our tests don't give its error for the magnetic order of a compound of Np or Pu, and it can choose the wrong order, or give one to a crystal that really has none."}, "notes": ["The moments are spins alone, and a site's is that within a sphere whose radius is about 0.4 of its atom's shortest bond. That holds only a third to three quarters of a 4d or 5d ion's spin.", "A label such as Pu2 counts that element's sites, in the structure's order.", "The values with spin–orbit coupling rest on a further run, with no atom moved and the spins started along c. All the others leave it out. A small change in an actinide's spin doesn't show that the coupling matters little.", "The moments on plutonium are the spins alone, without the orbital moment, which opposes the spin and is usually as large or larger. The real moments on plutonium, and their order, may be quite different, or they may vanish.", "The gap in r²SCAN+U may be too narrow, but a U on Mo or W can also open a gap in a crystal that is really a metal.", "With a U, an order of the d orbitals can distort a crystal far more than it really does."], "caution": "Some of these results are doubtful; see the notes after them.", "values": {"magnetic_order": "antiferromagnetic", "kind_of_order_is_decided_in_this_method": true, "net_moment_μB_per_formula_unit": 0.0, "site_moments_μB": {"Pu2": [3.51, -3.51], "Pu1": [3.5, -3.5], "Pu3": [3.51, -3.51], "Mo": [1.14, -1.14], "O4": [0.04, -0.04], "O1": [0.05, -0.05], "O3": [0.05, -0.05]}, "with_spin_orbit": {"sizes_of_spin_moments_μB": {"Pu": 3.33, "Mo": 1.14}}, "without_it_on_the_same_k_points": {"sizes_of_spin_moments_μB": {"Pu": 3.51, "Mo": 1.14}}, "list_of_orders": [{"order": "the ground state's order (spins opposed in none of the Mo–Pu2 pairs at 4.30 Å, none of the Pu1–Pu3 pairs at 4.30 Å, all of the Pu2–Pu3 pairs at 4.32 Å, all of the Mo–Pu1 pairs at 4.32 Å and all of the Pu2–Pu2 pairs at 7.49 Å)", "energy_meV_per_magnetic_atom": -1.8}, {"order": "spins opposed in none of the Mo–Pu2 pairs at 4.30 Å, all of the Pu1–Pu3 pairs at 4.30 Å, all of the Pu2–Pu3 pairs at 4.32 Å, none of the Mo–Pu1 pairs at 4.32 Å and none of the Pu2–Pu2 pairs at 7.49 Å", "energy_meV_per_magnetic_atom": -0.6}, {"order": "parallel spins", "energy_meV_per_magnetic_atom": 0}, {"order": "Mo opposed to Pu (spins opposed in all of the Mo–Pu2 pairs at 4.30 Å, none of the Pu1–Pu3 pairs at 4.30 Å, none of the Pu2–Pu3 pairs at 4.32 Å, all of the Mo–Pu1 pairs at 4.32 Å and none of the Pu2–Pu2 pairs at 7.49 Å)", "energy_meV_per_magnetic_atom": 9.6}, {"order": "spins opposed in all of the Mo–Pu2 pairs at 4.30 Å, all of the Pu1–Pu3 pairs at 4.30 Å, all of the Pu2–Pu3 pairs at 4.32 Å, all of the Mo–Pu1 pairs at 4.32 Å and all of the Pu2–Pu2 pairs at 7.49 Å", "energy_meV_per_magnetic_atom": 10.9}]}, "structure": {"cell": {"a": 7.478, "b": 7.493, "c": 7.497, "alpha": 108.95, "beta": 110.04, "gamma": 109.35}, "sites": [["Ba", "1a", 0, 0, 0], ["Ba", "1e", 0.5, 0.5, 0], ["Ba", "1f", 0.5, 0, 0.5], ["Ba", "1g", 0, 0.5, 0.5], ["Pu", "1b", 0, 0, 0.5], ["Pu", "1c", 0, 0.5, 0], ["Pu", "1d", 0.5, 0, 0], ["Mo", "1h", 0.5, 0.5, 0.5], ["O", "2i", 0.0014, 0.2438, 0.7618], ["O", "2i", 0.2073, 0.7415, 0.9483], ["O", "2i", 0.2192, 0.2614, 0.4718], ["O", "2i", 0.299, 0.0442, 0.75], ["O", "2i", 0.2987, 0.5394, 0.2698], ["O", "2i", 0.4878, 0.2574, 0.2587]], "relaxed_in": "r²SCAN+U (U = 1 eV on Pu and 2.7 eV on Mo)", "starting_structure": "a calculated one from the Alexandria database"}, "ground_state": {"method": "r²SCAN+U", "program": "dft", "energy_above_hull_meV_per_atom": 37}, "notes_on_the_results": {"notes": ["By their coarse meshes of k-points, the list's energies can be several meV off.", "The crystal's relaxation began in space group Im-3m with 20 atoms in the primitive cell, and didn't keep that symmetry.", "Spins are parallel out to 4.29 Å, and opposed in all of the Mo–Pu1 pairs at 4.33 Å and in all of the Pu2–Pu3 pairs at 4.33 Å. The spins form alternating (1 1 −1) layers, 4.3 Å apart. In the usual cubic axes of the undistorted crystal, they are (100) layers. The pairs that O bridges at over 140° are Mo–O–Pu at 4.29 to 4.35 Å (164 to 176°), 1/3 opposed; and Pu–O–Pu at 4.29 to 4.35 Å (159 to 174°), 1/3 opposed.", "This is the lowest state found from 34 collinear starts. The list's distances and energies, per Pu or Mo atom, are from rougher runs with fewer k-points, on the structure relaxed from parallel spins. With the two compared states relaxed and with the full k-points, this state lies 3.1 meV per Pu or Mo atom below parallel spins. The list leaves out further states, from +2.1 up.", "The electrons with a U may settle in several states, and this is the lowest that a search found in this cell. The orbitals with a U have less symmetry than the starting structure, and the atoms were free to follow."]}}